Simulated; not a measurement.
{"formula": "MnTiO3", "space_group": "R-3", "property": "Raman spectrum", "method": {"name": "harmonic modes at Γ, from force constants by displacements in r²SCAN+U, and Raman tensors by perturbation theory in PBEsol, with Placzek's formula for a powder's areas at 532 nm and 300 K, off resonance", "program": "The DFT code, with our own scripts for the modes, their symmetries and their areas", "known_error": "In our tests on 11 magnets with a gap, ten of them with a U, half of 62 measured Raman lines were met within 1.2%, and nine in ten within 3.8%."}, "notes": ["Strongest means of largest area. Widths aren't calculated, and a narrow line may stand taller.", "At third order the DFT code takes a magnet only in a GGA without a U, whose gap is usually far too narrow, and the response may then be several times too large. So the lines' areas, the permittivity and any longitudinal frequency are unsettled, and nothing that rests on them counts as a value.", "Only a few kinds of bond are examined in naming a mode's motion, so it may also stretch others.", "Scattering by magnons is left out.", "The remaining notes are on the crystal's structure and ground state.", "In our tests on oxides of divalent Mn or Ni, the gap in r²SCAN with a U was mostly too narrow, by up to 1.8 eV.", "r²SCAN+U can choose the wrong magnetic order, or give one to a crystal that really has none."], "caution": "Some of these results are doubtful; see the notes after them.", "values": {"lines_allowed_by_symmetry": 10, "strongest_line_cm-1": null, "strongest_line_percent_of_area": null, "strongest_line_efficiency_1e-9_per_cm_per_sr": null, "total_efficiency_1e-9_per_cm_per_sr": null, "lines": [{"frequency_cm-1": 164, "symmetry": "Ag", "area_percent_of_strongest": null, "kinetic_energy_and_motion": "Mn 88%"}, {"frequency_cm-1": 198, "symmetry": "Eg", "area_percent_of_strongest": null, "kinetic_energy_and_motion": "Mn 89%"}, {"frequency_cm-1": 238, "symmetry": "Ag", "area_percent_of_strongest": null, "kinetic_energy_and_motion": "Ti 87%"}, {"frequency_cm-1": 263, "symmetry": "Eg", "area_percent_of_strongest": null, "kinetic_energy_and_motion": "O 91%"}, {"frequency_cm-1": 333, "symmetry": "Eg", "area_percent_of_strongest": null, "kinetic_energy_and_motion": "Ti 53%, O 45%; stretches Ti–O"}, {"frequency_cm-1": 357, "symmetry": "Ag", "area_percent_of_strongest": null, "kinetic_energy_and_motion": "O 99%"}, {"frequency_cm-1": 467, "symmetry": "Eg", "area_percent_of_strongest": null, "kinetic_energy_and_motion": "O 69%, Ti 28%"}, {"frequency_cm-1": 471, "symmetry": "Ag", "area_percent_of_strongest": null, "kinetic_energy_and_motion": "O 99%; stretches Ti–O"}, {"frequency_cm-1": 595, "symmetry": "Eg", "area_percent_of_strongest": null, "kinetic_energy_and_motion": "O 87%; stretches Ti–O"}, {"frequency_cm-1": 675, "symmetry": "Ag", "area_percent_of_strongest": null, "kinetic_energy_and_motion": "O 99%; stretches Ti–O"}], "optical_modes_by_where_symmetry_allows_them": {"Raman": "5Ag + 5Eg", "infrared": "4Au + 4Eu"}, "mean_electronic_permittivity_in_PBEsol": null}, "structure": {"cell": {"a": 5.143, "c": 14.29}, "sites": [["Mn", "6c", 0, 0, 0.1408], ["Ti", "6c", 0, 0, 0.3525], ["O", "18f", 0.015, 0.3775, 0.9227]], "relaxed_in": "r²SCAN+U (U = 1.7 eV on Mn and 1.4 eV on Ti)", "starting_structure": "a measured one from the Crystallography Open Database"}, "measured": ["The measured highest Raman-active phonon that isn't an LO mode is 684 cm⁻¹, at room temperature, by Raman spectroscopy, on a polycrystal (Maurya and Singh, arXiv:1901.06843, 2019).", "A measured frequency includes anharmonicity, which a harmonic one leaves out, and a mode that the measurement doesn't see can lie higher."], "ground_state": {"method": "r²SCAN+U", "program": "dft", "energy_above_hull_meV_per_atom": 0, "magnetic_order": "antiferromagnetic"}, "notes_on_the_results": {"notes": ["By the unsettled areas, the line of largest area, at 675 cm⁻¹ and of symmetry Ag, has an efficiency of 25241 × 10⁻⁹ per cm and steradian, and 65% of the area of all the lines. Together, they have 38675 × 10⁻⁹ per cm and steradian.", "In the vibration at 675 cm⁻¹, with the largest move of an atom taken as 0.1 Å, the first-order changes of length include +0.03 to +0.09 Å for Ti–O (1.88 to 2.09 Å long, and changing most at 1.88) and −0.07 Å for Mn–O (2.11 to 2.27 Å long).", "With a least direct gap of only 1.58 eV in PBEsol, the Raman strengths are rough, and in our test a gap of 1.2 eV gave ZnO the wrong strongest line. They grow fast as a gap narrows, so any error in the gap shows in them, and a laser of 2.33 eV that is near the real gap, or above it, gives other strengths, by resonance.", "A separate calculation of its harmonic spectrum, by frozen waves, found no imaginary mode at its own wavevectors."]}, "run_times": {"this_property": ["r²SCAN+U finite-difference Γ-point phonons with their ground state (10 atoms, 162 k-points, spin-polarised): 1.8 min on 16 vCPUs (AMD EPYC).", "PBEsol single point, 3 runs (10 atoms, spin-polarised): from 7 s (98 k-points) to 13 s (7×7×7 k-mesh) on 4 vCPUs (AMD EPYC), summing to 29 s.", "PBEsol DFPT Raman tensors and χ⁽²⁾ with their ground state (10 atoms, 5×5×5 k-mesh, 6×6×6 k-mesh for the field's response in a reduced basis, spin-polarised): 7.6 min on 16 vCPUs (AMD EPYC).", "PBEsol single point with band energies, 3 runs (10 atoms, 7×7×7 k-mesh, spin-polarised): from 16 s (bands at 15 k-points) to 23 s (bands at 92 k-points) on 4 vCPUs (AMD EPYC), summing to 58 s.", "Together these used 2.6 vCPU-hours."]}}